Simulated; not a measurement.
{"formula": "K4Pa3TaN8", "space_group": "R-3m", "property": "refractive index and optical absorption", "method": {"name": "r²SCAN with spin–orbit coupling, by independent particles, with the shift that would give HSE06's gap without the coupling, and without excitons, local fields or phonons", "program": "dft", "known_error": "In our tests it missed 15 measured gaps of compounds of Tl, Pb or Bi by 0.4 eV on average, mostly too low, and eight refractive indices were 4% too high."}, "notes": ["Each transition is smeared by 0.1 eV, which limits how well an onset is placed.", "r²SCAN misplaces the f levels of Pa, so the transitions from or to them are unreliable.", "The remaining notes are on the crystal's structure and ground state.", "Few compounds of Pa have been made, so a missing competing phase is likelier than usual.", "The gap in r²SCAN is typically 20 to 30% too narrow, by our tests.", "With spin–orbit coupling a gap in r²SCAN is usually too narrow, so it needn't be nearer the real one than the gap without."], "structure": {"cell": {"a": 6.965, "c": 19.159}, "sites": [["K", "3a", 0, 0, 0], ["K", "9e", 0.5, 0, 0], ["Pa", "9d", 0.5, 0, 0.5], ["Ta", "3b", 0, 0, 0.5], ["N", "6c", 0, 0, 0.2217], ["N", "18h", 0.1579, 0.8421, 0.5547]], "relaxed_in": "r²SCAN", "starting_structure": "a calculated one from the Alexandria database"}, "values": {"refractive_index_at_long_wavelengths": 2.43, "electronic_permittivity": 5.92, "refractive_index_at_589_nm": 2.6, "refractive_index_at_589_nm_by_polarisation": {"across c": 2.77, "along c": 2.21}, "birefringence_at_long_wavelengths": 0.446, "birefringence_at_589_nm": 0.563, "abbe_number": null, "onset_of_direct_absorption_at_1_per_μm_eV": 2.72, "onset_above_band_gap_eV": 0.41, "onset_of_direct_absorption_at_10_per_μm_eV": 3.24, "direct_absorption_at_589_nm_per_μm": 0, "efficiency_of_an_ideal_solar_cell_0.5_μm_thick_by_direct_absorption_percent": 7.6}, "ground_state": {"method": "r²SCAN", "program": "dft", "energy_above_hull_meV_per_atom": 65, "magnetic_order": "none"}, "notes_on_the_results": {"notes": ["Every transition is moved up by 0.97 eV, which without the coupling would make the least direct gap 2.93 eV, as in HSE06. The coupling narrows r²SCAN's least direct gap by 0.39 eV, to 1.57 eV, which the shift makes 2.54 eV. It narrows r²SCAN's band gap by 0.41 eV, and the same change turns the 2.72 eV in HSE06 into 2.31 eV. The calculated cell is nearly 4 copies of a smaller one, whose bands it folds together, so the least direct gap here may be an indirect gap of that smaller cell.", "Some polarisation reaches 1 per μm at 2.69 eV, and at 3.15 eV all of them do, a spread of 0.47 eV. By axis, it is first reached at 2.69 eV across c and 3.15 eV along c.", "Up to 10 eV, the mean ε₂, smoothed by 0.1 eV, has a peak of 6.7 at 4.7 eV.", "The mean index rises by 0.1734 from 656 to 486 nm, for an Abbe number of 9.2, which doesn't count, since the crystal absorbs at or near those wavelengths.", "Sunlight (AM1.5G) offers 8.9 mA/cm² above the band gap of 2.31 eV, of which a film 500 nm thick on a mirror, with no reflection at its front, absorbs 4.1 by direct transitions. With only the radiative loss of a perfect absorber with that gap, a film's efficiency would be 7.6%.", "Without the coupling, by the same functional and shift, absorption would reach 1 per μm at 2.98 eV, which is 0.26 eV above its band gap of 2.72 eV; the spread between polarisations would be 0.24 eV; the index at 589 nm would be 2.59; the Abbe number would be 10.8; a film's efficiency would be 4.4%."]}, "run_times": {"this_property": ["r²SCAN single point (16 atoms, 50 k-points): 10 s on 4 vCPUs (Intel Xeon).", "HSE06 single point with band energies (16 atoms, 50 k-points, bands at 3 k-points): 87 s on 16 vCPUs (Intel Xeon).", "r²SCAN+SOC single point with band energies (16 atoms, 50 k-points, with a search for the band edges over many further k-points): 14 s on 16 vCPUs (Intel Xeon).", "r²SCAN+SOC single point with independent-particle optics (16 atoms, 4×4×4 k-mesh, 16×16×16 k-mesh for the optics, 192 empty bands): 59 min on 32 vCPUs (Intel Xeon).", "r²SCAN single point with independent-particle optics (16 atoms, 4×4×4 k-mesh, 16×16×16 k-mesh for the optics, 160 bands): 55 s on 16 vCPUs (Intel Xeon).", "r²SCAN single point with independent-particle optics (16 atoms, 4×4×4 k-mesh, 160 bands, k·p interpolation between the k-points): 54 s on 4 vCPUs (Intel Xeon).", "Together these used 32 vCPU-hours."]}}